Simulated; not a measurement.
{"formula": "K2MnI4", "space_group": "P2_1/m", "property": "relaxed structure and formation energy", "method": {"name": "r²SCAN+U+rVV10 (U = 1.7 eV on Mn)", "program": "our DFT code", "known_error": "On oxides and halides with a U in our tests, it missed measured formation enthalpies by 0.03 eV per atom and volumes by 2% on average. Its competing phases and elements may have used any of our builds. Put on one zero, their energies agreed within 0.13 meV per atom in nine of ten, but about one magnetic run in fifty ended in another state."}, "notes": ["A learned potential took the relaxation's first steps, and DFT finished it. No distortion of lower symmetry was looked for, except any that an order of spins or orbitals brings, so the crystal may be unstable against one.", "The values with spin–orbit coupling rest on a further run, with no atom moved and the spins started along c. All the others leave it out. In our tests on six compounds, our DFT code and VASP differed by 0.01 eV per atom on average in the coupling's effect on the formation energy.", "The hull is built from a list of measured and predicted phases of these elements, in the same method. Most of those were relaxed by a learned potential and then loosely by DFT, which in a few left the potential's cell as it was.", "The energies of the metals with a U, and of O₂, F₂ and Cl₂, each have a shift that is fitted to measured formation enthalpies.", "A label such as K1 counts that element's sites, in the structure's order.", "The formation energy is relative to bcc K, Mn's fitted energy and solid I₂.", "Its gap is called direct or indirect in the zone of the magnetic cell, which is twice as large as the crystal's primitive cell and folds its bands.", "In our tests on five chlorides and bromides, the gap in r²SCAN with a U was up to 1.5 eV too narrow.", "With spin–orbit coupling a gap in r²SCAN+U+rVV10 is usually too narrow, so it needn't be nearer the real one than the gap without.", "r²SCAN+U+rVV10 can choose the wrong magnetic order, or give one to a crystal that really has none."], "caution": "Some of these results are doubtful; see the notes after them.", "structure": {"cell": {"a": 7.898, "b": 8.085, "c": 9.44, "beta": 107.64}, "sites": [["K", "2e", 0.2255, 0.25, 0.0569], ["K", "2e", 0.2449, 0.25, 0.561], ["Mn", "2e", 0.7701, 0.25, 0.1947], ["I", "2e", 0.579, 0.25, 0.388], ["I", "2e", 0.5803, 0.25, 0.9036], ["I", "4f", 0.0045, 0.5059, 0.2552]], "relaxed_in": "r²SCAN+U+rVV10 (U = 1.7 eV on Mn)", "before_relaxation": {"source": "a calculated one from the Materials Project", "space_group": "P2_1/m", "cell": {"a": 7.961, "b": 8.203, "c": 9.695, "beta": 108.05}, "sites": [["K", "2e", 0.2173, 0.25, 0.0523], ["K", "2e", 0.2588, 0.25, 0.5664], ["Mn", "2e", 0.773, 0.25, 0.1994], ["I", "2e", 0.5732, 0.25, 0.3777], ["I", "2e", 0.5887, 0.25, 0.9153], ["I", "4f", 0.0007, 0.5046, 0.2602]]}}, "values": {"formation_energy_eV_per_atom": -1.314, "energy_above_hull_meV_per_atom": 17, "band_gap_eV": 3.81, "gap_is_direct": false, "least_direct_gap_eV": 3.83, "density_g_per_cm3": 3.7, "volume_Å3_per_atom": 41.03, "magnetic_order": "antiferromagnetic", "kind_of_order_is_decided_in_this_method": true, "net_moment_μB_per_formula_unit": 0.0, "formation_energy_with_spin_orbit_eV_per_atom": -1.299, "band_gap_with_spin_orbit_eV": 3.61, "dimensions_of_bonding": 3, "is_polar": false, "nearest_neighbours_Å": {"Mn–I": 2.7, "K–I": 3.5}, "neighbours": {"K1": "8 I (6 at 3.50 to 3.58 and 2 at 4.30 Å) and 2 Mn at 4.10 and 4.18 Å [1 more I at 4.86 Å]", "K2": "8 I (2 at 3.50, 4 at 3.59 and 2 at 4.25 Å) and 1 Mn at 4.26 Å [1 more I at 5.01 Å]", "Mn": "4 I (2 at 2.70 and 2 at 2.72 Å) [MnI₄ tetrahedron, angles 99 to 116°]", "I1": "1 Mn at 2.70 Å and 4 K (2 at 3.50 and 2 at 4.25 Å)", "I2": "1 Mn at 2.70 Å and 4 K (1 at 3.50, 1 at 3.52 and 2 at 4.30 Å)", "I3": "1 Mn at 2.72 Å and 4 K (1 at 3.55, 1 at 3.58 and 2 at 3.59 Å)"}, "lowest_mixture_of_other_formulas": [{"formula": "KMnI3", "space_group": "Pnma", "share_of_atoms": 0.714, "formation_energy_eV_per_atom": -1.186, "structure_is_by_analogy": true}, {"formula": "KI", "space_group": "Fm-3m", "share_of_atoms": 0.286, "formation_energy_eV_per_atom": -1.693, "structure_is_from": "the Materials Project"}], "energy_above_that_mixture_meV_per_atom": 17}, "notes_on_the_results": {"notes": ["The lowest orders that were compared lie within 1 meV per magnetic atom of each other, so in this method the crystal would order only below about 10 K, if at all, unless other pairs of spins couple more strongly.", "Another structure of this formula, one built by analogy with a form of K₂ZnBr₄, in space group P2_1, lies 4 meV per atom below the crystal, which counts as a tie, and has nearly the same volume.", "Occupations of the d shells' natural orbitals, out of 1 for each spin, with U = 1.7 eV on Mn: Mn, majority 1.00 × 5 and minority 0.09, 0.08 × 2, 0.04, 0.03.", "Its band edges weren't searched for again with spin–orbit coupling, so its gap with that may be too wide."]}, "run_times": {"relaxation_and_ground_state": ["Our DFT code, r²SCAN+U+rVV10 single point, 8 runs (spin-polarised): from 9 s (28 atoms, 9 k-points, light settings) to 18 s (28 atoms, 8 k-points, light settings) on 16 vCPUs, summing to 1.7 min.", "Our DFT code, r²SCAN+U+rVV10 single point, 6 runs (14 atoms, spin-polarised, light settings): from 21 s to 31 s (both of those: 12 k-points) on 4 vCPUs (Intel Xeon), summing to 2.7 min.", "Our DFT code, r²SCAN+U+rVV10 relaxation, 4 runs (spin-polarised): from 28 s (14 atoms, 72 k-points, 2 steps) to 81 s (28 atoms, 36 k-points, 2 steps) on 16 vCPUs (Intel Xeon), summing to 3.0 min.", "Our DFT code, r²SCAN+U+rVV10 single point with band energies, 3 runs (28 atoms, spin-polarised): from 29 s (9 k-points, bands at 12 k-points) to 3.0 min (36 k-points, bands at 45 k-points) on 16 vCPUs (Intel Xeon), summing to 5.5 min.", "Our DFT code, r²SCAN+U+rVV10+SOC single point with band energies (28 atoms, 9 k-points, bands at 12 k-points): 3.6 min on 16 vCPUs (Intel Xeon).", "Together these used 3.9 vCPU-hours."]}}